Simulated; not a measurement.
{"formula": "HoMnO3", "space_group": "P6_3cm", "property": "the elastic constants, and the bulk, shear and Young's moduli", "method": {"name": "small strains, starting from the crystal as relaxed in MS2", "program": "VASP 6.6.1", "run_in": "MS2", "as_run": ["VASP strained the relaxed crystal, in MS2."], "in_general": "The cell is strained slightly along each independent direction, its atoms are relaxed, and the elastic constants are read from the stresses, in the ground state's own method and magnetic order. The moduli are Hill's means for a dense polycrystal at 0 K. They say how a perfect crystal gives at first, and nothing of when it yields or breaks. Our DFT code, VASP or ABINIT gives the forces and stresses, and our own scripts fit the constants to them. Outside our DFT code they also relax the atoms, and they correct VASP's stress for its cutoff.", "caveats": ["Our PAW files hold the 4f electrons of Ho in the core, as those of a trivalent ion, so its 4f moments and levels are left out unless a method treats that shell by name."]}, "notes": ["VASP strained the relaxed crystal, in MS2."], "values": {"bulk_modulus_in_GPa": 174, "shear_modulus_in_GPa": 77, "Young's_modulus_in_GPa": 202}, "structure": {"cell": {"a": 6.053, "c": 11.403}, "sites": [["Ho", "2a", 0, 0, 0], ["Ho", "4b", "1/3", "2/3", 0.0484], ["Mn", "6c", 0.3338, 0, 0.2777], ["O", "2a", 0, 0, 0.3011], ["O", "4b", "1/3", "2/3", 0.2577], ["O", "6c", 0.3048, 0, 0.1142], ["O", "6c", 0.3612, 0, 0.4407]], "relaxed_in": "MS2", "starting_structure": "a measured one from the Crystallography Open Database"}, "notes_on_the_results": {"notes": ["Elastic constants in GPa (atoms relaxed under strains of about 1%, x along a and y in the plane of a and b, averaged over magnetic domains): C₁₁ = 237, C₁₂ = 120, C₁₃ = 133, C₃₃ = 343, C₄₄ = 99.1.", "A polycrystal, by Hill's mean: bulk modulus 174 GPa, shear modulus 77.4 GPa, Young's modulus 202 GPa, Poisson's ratio 0.31."]}, "run_times": {"this_calculation": ["The learned potential PET-OMat, finite-difference Hessian to precondition DFT's relaxation, 9 runs (30 atoms): 17 to 42 s each on 4 vCPUs (AMD EPYC), summing to 3.3 min.", "VASP, MS2 relaxation in a fixed cell for the elastic constants, 9 runs (30 atoms, 64 k-points, spin-polarised): from 20 min (2 steps) to 1.9 h (3 steps) on 32 vCPUs (AMD EPYC), summing to 9.6 h.", "Together these used 306 vCPU-hours."]}}